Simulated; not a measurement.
{"formula": "K2AgAs3Se6", "space_group": "P2_1/c", "property": "point defect", "of": {"defect": "F on Se's site", "site": ["Se", "4e", 0.0889, 0.2234, 0.056]}, "method": {"name": "r²SCAN+rVV10 supercell at one k-point, searched from several starting structures in PBEsol, corrected for its size, and set against HSE06's band edges", "program": "VASP 6.6.1, with our DFT code for the band edges and the permittivity, and pydefect 0.10.1 for the correction"}, "notes": ["F₂ is taken as no richer than at 1000 K and 1 bar, and all else is at 0 K.", "Only the nearest neighbours are listed, so longer bonds may be left out.", "The remaining notes are on the crystal's structure and ground state.", "r²SCAN+rVV10 puts Cu's and Ag's filled d levels too high, so such a compound's gap is typically 0.6 to 1.1 eV too narrow, and can close."], "caution": "Some of these results are doubtful; see the notes after them.", "values": {"host_band_gap_eV": 2.14, "stable_charges": [1, -1], "transition_levels": [{"charges": "+1/-1", "above_valence_band_eV": 1.15, "below_conduction_band_eV": 0.99}], "formation_energy_with_fermi_level_at_valence_band_top_eV": {"+1": 0.41, "0": 1.8, "-1": 2.71}, "formation_energy_with_fermi_level_in_mid_gap_eV": 1.48, "growth_for_these_energies": {"favours_the_defect": "most", "chemical_potentials_from_elements_at_0_K_eV": {"F": -3.47, "Se": -0.23}, "in_equilibrium_with": ["elemental As", "solid AgAsSe₂ (structure by analogy)", "solid As₂Se₃ from the Materials Project", "solid KF from the Materials Project"]}, "capture_of_a_carrier": {"charge_before": 0, "captures": "electron", "zero_phonon_line_eV": 1.22, "relaxation_energy_eV": 0.8, "mean_phonon_energy_meV": 10, "huang_rhys_factor": 79.4, "classical_barrier_to_nonradiative_capture_eV": 0.06, "emission_peak_if_radiative_eV": null, "emission_width_at_300_K_eV": null}}, "structure": {"cell": {"a": 12.598, "b": 7.504, "c": 17.93, "beta": 127.96}, "sites": [["K", "4e", 0.0846, 0.1175, 0.2399], ["K", "4e", 0.2813, 0.6331, 0.6133], ["Ag", "4e", 0.0266, 0.0097, 0.4269], ["As", "4e", 0.2816, 0.0919, 0.6575], ["As", "4e", 0.3341, 0.558, 0.3699], ["As", "4e", 0.3863, 0.169, 0.5066], ["Se", "4e", 0.0889, 0.2234, 0.056], ["Se", "4e", 0.1527, 0.6924, 0.229], ["Se", "4e", 0.2158, 0.0943, 0.9196], ["Se", "4e", 0.2522, 0.5844, 0.959], ["Se", "4e", 0.3839, 0.2098, 0.8142], ["Se", "4e", 0.4582, 0.2426, 0.6644]], "relaxed_in": "r²SCAN+rVV10", "starting_structure": "a measured one from the Crystallography Open Database"}, "ground_state": {"method": "r²SCAN+rVV10", "program": "our DFT code", "energy_above_hull_meV_per_atom": 0, "magnetic_order": "none"}, "notes_on_the_results": {"notes": ["Charges from +1 to −1 were calculated, in a supercell of 96 atoms whose images lie 14.7 Å apart. There, at one mean-value k-point, away from Γ, VASP relaxed 15 defect structures with PBEsol, and then, with r²SCAN+rVV10, the best at each charge that the defect held. A relaxation stops, often at its first step in the second functional, once it is predicted to gain under 4 meV more in the first or 8 meV in the second, and that gain is counted. One that runs out of steps may have up to 50 meV left. The size correction (after Kumagai and Oba) uses a static permittivity of 8.9 to 11.8 by axis. Of three sites it is on the one that is lowest at a charge of +1, by 0.05 and 0.25 eV in PBEsol. Its other charges were started only there, and on another site its levels may differ. Of the six sites that Se has, only three were calculated.", "Aligned by the mean electrostatic potential, HSE06's valence-band top lies 0.30 eV below r²SCAN+rVV10's, and its conduction-band bottom 0.27 eV above r²SCAN+rVV10's, whose gap is 1.57 eV with the supercell's settings. Unless it is said below, a deep level stays put while those edges move, so its depth changes by that edge's shift.", "The level (+1/−1) takes more than one electron at once (negative U), and there the charge 0 lies 0.24 eV higher.", "At a charge of +1, it has 1 As at 1.86 Å and 1 K at 2.85 Å, where Se had 1 As at 2.39 Å, 2 Ag at 2.72 to 2.78 Å and 1 K at 3.32 Å (of which 2 Ag are now 3.46 to 3.75 Å away), and lies 0.8 Å off the site. At a charge of −1, it has 1 As at 2.18 Å and 2 K at 2.56 to 2.70 Å, where Se had 1 As at 2.39 Å, 2 Ag at 2.72 to 2.78 Å and 1 K at 3.32 Å (of which 1 K is now 3.53 Å away and 2 Ag are now 3.01 to 4.16 Å away), and lies 1.3 Å off the site, and one As atom has moved 1.3 Å towards the defect's site.", "At a charge of 0 the defect can capture an electron from the conduction-band bottom, which frees 1.22 eV. The atoms then move, by 19.1 amu^½ Å in mass-weighted distance, and give 0.80 eV to phonons, so the emission peaks at 0.42 eV. Of that relaxation, 0.03 eV is the correction for the cell's size, mostly for the ions' polarisation beyond it. The motion and its forces are only those within the cell. By the forces that set off that motion, the phonons' mean energy is 10 meV, and so the Huang–Rhys factor is 79. That makes the band 0.21 eV wide at half its height in the cold, and 0.48 eV at 300 K. The two states' parabolas cross 0.06 eV up, which is the classical barrier to capture without light. Any error in HSE06's gap passes into these energies. This capture is at the level (0/−1), 0.91 eV above the valence-band top and 1.22 eV below the conduction-band bottom. That isn't among the levels above, since the state at a charge of 0 misses being stable by 0.24 eV where it comes nearest. In that state, with one unpaired electron and 58% of the atoms' spin on one As and one Se, it has 1 As at 1.89 Å and 2 K at 2.65 to 2.80 Å, where Se had 1 As at 2.39 Å, 2 Ag at 2.72 to 2.78 Å and 1 K at 3.32 Å (of which 2 Ag are now 3.49 to 3.75 Å away), and lies 0.9 Å off the site, and one As atom has moved 0.7 Å towards the defect's site. Stiff modes rule the phonons' mean energy, so the Huang–Rhys factor is a lower bound. By these energies so much of what the capture frees goes to phonons that it would hardly give light, so its peak and width are only for information. In our tests in GaN, this method's emission peaks were 0.15 to 0.9 eV too low.", "Not every starting structure settled in the search for a distortion that traps an electron at a charge of +1, so a lower state at a charge of 0 may have been missed.", "These further numbers aren't settled. At a charge of 0 the search for a trapped electron found one that is bound by 0.68 eV, but its level reached the gap's other edge, where this method can't follow it. The distortion that traps the electron costs 1.01 eV, so that its light would peak at 0.45 eV."], "on_the_method": {"known_error": "Twenty donors' levels were 0.15 eV from measured ones on average, but the seven deeper than 0.1 eV were 0.4 off and the worst 1.4; formation energies were 0.5 eV off for Schottky and Frenkel pairs, nearly all in halides, and a like calculation of neutral oxygen vacancies was 0.8 eV off."}}, "run_times": {"this_property": ["Our DFT code, r²SCAN single point, 2 runs (48 atoms): 25 s (12 k-points) and 40 s (32 k-points) on 16 vCPUs (Intel Xeon).", "Our DFT code, r²SCAN single point with band energies, 4 runs (48 atoms): from 31 s (18 k-points, bands at 4 k-points) to 2.2 min (12 k-points, bands at 55 k-points) on 16 vCPUs, summing to 5.6 min.", "Our DFT code, HSE06 single point with band energies (48 atoms, 4 k-points, bands at 3 k-points): 1.8 h on 32 vCPUs (Intel Xeon).", "Our DFT code, r²SCAN DFPT Γ-point phonons, permittivity and Born charges with their ground state (48 atoms, 12 k-points, further k-points of its own for the field's response): 22 min on 16 vCPUs (Intel Xeon).", "pydefect, finite-size charge corrections, 19 runs: 2 to 5 s each on 4 vCPUs (AMD EPYC), summing to 55 s.", "Its runs, timed or not, include those on the perfect crystal, and any on an element, but not those behind its hull of competing phases."]}}